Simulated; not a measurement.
{"formula": "CrAl4", "space_group": "I4/m", "property": "magnetic moments under pressure", "method": {"name": "r²SCAN, from cells of slightly less and more volume with the shape and atoms relaxed, at 0 K", "program": "dft", "known_error": "In our tests of r²SCAN on three strongly magnetic metals, the net moment's fall with pressure was within 12% of the measured one in two of them, but three times too small in YFe₂, and in 29 crystals whose d ln m/d ln V was 1 or more, another meta-GGA found no magnetic order in half, and typically differed by a factor of two in the rest."}, "notes": ["The remaining notes are on the crystal's structure and ground state.", "r²SCAN puts the magnetic metals Cr, Fe and Co too low in energy beside many of their compounds, so one that has been made can seem unstable, most of all where that element is among its competing phases.", "r²SCAN can give a metal moments that are too large, or that the real one lacks, and can choose the wrong order."], "values": {"log_moment_slope_with_log_volume": 1.67, "hydrostatic_bulk_modulus_GPa": 91.7}, "structure": {"cell": {"a": 6.296, "c": 3.793}, "sites": [["Cr", "2a", 0, 0, 0], ["Al", "8h", 0.2035, 0.3952, 0]], "relaxed_in": "r²SCAN", "starting_structure": "a calculated one from the Alexandria database"}, "ground_state": {"method": "r²SCAN", "program": "dft", "energy_above_hull_meV_per_atom": 58, "magnetic_order": "antiferromagnetic"}, "notes_on_the_results": {"notes": ["With 2% less and more volume (steps of 0.02 in ln V), and the shape and atoms relaxed, in the same magnetic order, the pressure changes by +1.90 and −1.76 GPa, which is a bulk modulus of 91.7 GPa. Each 1% of volume changes a by 0.32% and c by 0.36%.", "The integral of the spin density's size, which is 0.69 μB per atom, changes by −3.48% when squeezed and by +3.19% when stretched, so d ln m/d ln V is 1.67."]}, "run_times": {"this_property": ["r²SCAN relaxation in a fixed cell, 5 runs (10 atoms, 576 k-points, spin-polarised): from 8 s (1 step) to 20 s (4 steps) on 16 vCPUs, summing to 69 s."]}}